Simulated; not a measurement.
{"fragment": "CH3CH2O", "formula": "C2H5O", "covered_by": "Me-amd*, 4 in the cell, or 2.5 a nm²", "abbreviations": {"Me-amd": "N,N'-dimethylacetamidinate, C4H9N2"}, "face": "Ir(111)", "about": "Part of a network of reactions for the thermal atomic layer deposition of Ir on itself. The slab was cut from the crystal at rev-vdW-DF2's lattice (a = 3.859 Å), and is 11.1 Å thick, with its lowest 67% of atoms held. In rev-vdW-DF2's tests of this slab with Cl, CO and an adatom, a finer k-mesh than the energies' moved an energy of adsorption by up to 0.02 eV (1.0%), a wider cell (where the site was the same) by 0.05 eV (2.3%), and more held layers by 0.06 eV (2.9%), where the percentages are of those energies' mean size.", "method": "Plane-wave PAW DFT in our DFT code. rev-vdW-DF2 made the structures and vibrations, from starts that learned potentials proposed, and r²SCAN+rVV10, optB88-vdW and RPBE are single points on those structures. optB88-vdW is close kin to rev-vdW-DF2, so their agreement shows little. RPBE has no dispersion, so it binds large fragments too weakly, to the slab and to each other. A star marks what is adsorbed. Energies are electronic, with no zero-point energy unless they say so. PET-MAD ran with D3 dispersion. The slab is Ir150, with its lowest 100 atoms held, in a cell of 1.61 nm² by 30 Å, with a dipole correction. Its k-mesh is 2×2 shifted for structures and 3×3 shifted for energies, which are extrapolated from a Gaussian smearing of 0.2 eV. Each energy had a search for lower electronic states. rev-vdW-DF2's also tested for a magnet, and the other methods have spin only where it found one. In a bond or a structure the slab's atoms are marked (s) and the layer's (l), and z is from the slab's highest atom under the layer alone. Atoms count as bonded within 1.22 times the sum of their covalent radii plus 0.1 Å, and hollows of different stacking aren't told apart. Wavenumbers are with the slab held still, so by the reduced mass the stretch of a bond to one of its atoms is too low, by up to about half where that atom is much the lighter. The layer is held still too, so the stretch of a heavy atom's bond to one of its light atoms can be several times too low. The layer's copies are spectators, and whatever the equation names is added to them. Every structure has that same count, which stay whole on the slab but are arranged anew, and its energy is taken against the layer alone, as its own search arranged it, which needn't be the lowest way. What is added can squeeze the spectators into the rest of a small cell, which can cost more than on a wide face at this coverage. Only a metal atom that is added, bare or in a complex, may bond to spectators, and not if one of its ligands is their like. Any other bond to one counts as another species, and so as another step. Whether such a layer would form, or last at a process's temperature, isn't tested here.", "the_layer_alone_in_rev-vdW-DF2": {"copies_by_their_bonds": {"N to 1 Ir (×2)": 4}}, "known_errors": ["Against 9 binding energies of H, O and small molecules on Ru, Rh and Ir, derived from measurements, the mean absolute error was 0.33 eV (29% of the mean size) in rev-vdW-DF2, 0.49 (43%) in r²SCAN+rVV10, 0.33 (29%) in optB88-vdW and 0.29 (25%) in RPBE. In rev-vdW-DF2, all of them were too strong. RPBE's error is mostly that of NH₃ and two alkanes, which it binds too weakly or not at all. In rev-vdW-DF2, 7 differences between them of over 0.2 eV (0.61 on average) were 25% off, and 100% had the right sign. So rev-vdW-DF2 missed our pass mark (0.2 eV and 25%, with differences under 50% off and 85% right in sign). Trends between faces are barely tested. No measured case had a halogen, a precursor or a large ligand, or was on Mo or a compound.", "That check is of clean faces. Among spectators only two values were checked, water's binding among O on Ru and CO's barrier to burning among O on Rh (with 0.44 of a layer, against the measured 0.5), and the mean absolute error was 0.18 eV (20% of the mean size) in rev-vdW-DF2, 0.33 (37%) in r²SCAN+rVV10, 0.18 (21%) in optB88-vdW and 0.27 (30%) in RPBE. These are too few for a pass.", "A lower arrangement may exist. A fragment that is no step's reactant has seldom had such a start.", "Of 161 random states and tops on covered faces, a search twice as long from another seed found one lower by over 0.1 eV for 29 (18%), by 1.12 eV at most, and only a higher one for 25. It found one for 1 of the 2 that had none.", "In 14 random cases with no spin in the narrower cells, VASP's r²SCAN+rVV10 gave the saddles' heights over their two ends within 0.008 eV of this program's on average (1.0% of their mean size), and 0.04 eV at worst."], "search": "The learned potential PET-MAD relaxed 73 starts, and then 32 changes to the lowest. Some were set aside, as it broke up (3 starts). Another learned potential relaxed the lowest again. DFT relaxed 4 of the proposed structures.", "reaction": "2 CH4(g) + H2O(g) → CH3CH2O* + 2.5 H2(g)", "its_energy_eV": {"covered": {"rev-vdW-DF2": 1.51, "r²SCAN+rVV10": 1.61, "optB88-vdW": 1.34, "RPBE": 2.82, "range": "1.48 eV, 81% of their mean size (0.27 eV without RPBE)", "signs": "agree"}, "clean": {"rev-vdW-DF2": 1.48, "r²SCAN+rVV10": 1.48, "optB88-vdW": 1.4, "RPBE": 2.64}}, "rise_from_the_clean_face_eV": {"rev-vdW-DF2": 0.03, "r²SCAN+rVV10": 0.12, "optB88-vdW": -0.06, "RPBE": 0.18, "range": "0.24 eV, of values near zero (0.18 eV without RPBE)", "signs": "differ"}, "in_rev-vdW-DF2": {"bonded": "O to 1 Ir", "bonded_on_the_clean_face": "O to 3 Ir", "bonds_to_the_slab_Å": {"O8–Ir(s)": [2.03]}, "own_bonds_Å": {"C1–H2": 1.11, "C1–H3": 1.1, "C1–H4": 1.1, "C1–C5": 1.52, "C5–H6": 1.13, "C5–H7": 1.11, "C5–O8": 1.4}, "bader_charge_e": -0.48, "bader_charges_e": {"C1": 0.01, "H2": 0.02, "H3": -0.02, "H4": -0.03, "C5": 0.55, "H6": -0.0, "H7": -0.03, "O8": -0.97}, "work_function_eV": {"the_layer_alone": 3.1, "with_it": 3.12}, "wavenumbers_cm-1": "87 96 119 134 209 282 394 449 749 866 1019 1051 1096 1223 1297 1327 1369 1400 1414 2498 2805 2868 2944 2976", "to_the_nearest_spectators_Å": ["O8–H(l) 2.38", "H7–H(l) 2.57", "H2–C(l) 2.72"], "structure_Å": "C1 0.00 0.00 3.25; H2 0.66 -0.30 2.41; H3 -0.35 -0.92 3.76; H4 0.59 0.60 3.96; C5 -1.18 0.79 2.71; H6 -1.79 0.10 2.04; H7 -1.87 1.09 3.53; O8 -0.81 1.95 2.02; Ir(s) -0.57 1.94 0.00; H(l) 0.93 2.87 3.35; H(l) -3.27 3.18 3.06; C(l) 2.98 -1.69 2.69"}, "notes": ["Some of the clean face's values are from a cell of another width."], "run_times": ["a search for a fragment's layers with the learned potential PET-MAD (270 atoms): 10,262 s on 16 vCPUs (AMD EPYC).", "anneals by molecular dynamics, and relaxations with a learned potential, and not DFT (210 atoms): 48 s on one shared H100.", "relaxations with a learned potential, and not DFT, 2 runs (210 to 218 atoms): 1 to 2 s each on one shared H100.", "rev-vdW-DF2 relaxation of a slab in our DFT code, 8 runs (210 to 218 atoms): 426 to 1,282 s each on 16 vCPUs (AMD EPYC, Intel Xeon).", "rev-vdW-DF2 single point on a slab in our DFT code, with a search for lower electronic states, 2 runs (210 to 218 atoms): 1,086 to 1,149 s each on 32 vCPUs (Intel Xeon).", "a search for a fragment's poses with the learned potential PET-MAD (158 atoms): 1,256 s on 16 vCPUs (AMD EPYC).", "a search for a fragment's poses among spectators with the learned potential PET-MAD (218 atoms): 1,249 s on 16 vCPUs (Intel Xeon).", "r²SCAN+rVV10 single point on a slab in our DFT code, with a search for lower electronic states, 2 runs (210 to 218 atoms): 409 to 612 s each on 32 vCPUs (AMD EPYC, Intel Xeon).", "optB88-vdW single point on a slab in our DFT code, with a search for lower electronic states, 2 runs (210 to 218 atoms): 194 to 206 s each on 32 vCPUs (AMD EPYC, Intel Xeon).", "RPBE single point on a slab in our DFT code, with a search for lower electronic states, 2 runs (210 to 218 atoms): 160 to 217 s each on 32 vCPUs (AMD EPYC, Intel Xeon).", "rev-vdW-DF2 single point on a slab in our DFT code, with a search for lower electronic states (210 atoms): 254 s on 16 vCPUs (Intel Xeon).", "rev-vdW-DF2 force constants of an adsorbate by finite differences in our DFT code, 2 runs (218 atoms): 1,816 to 4,815 s each on 16 vCPUs (Intel Xeon)."]}